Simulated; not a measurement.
{"formula": "Lu2CuPo2O6(SO4)2", "space_group": "P-1", "property": "electric field gradients and quadrupole couplings", "method": {"name": "r²SCAN+U (U = 3 eV on Cu)", "program": "dft", "known_error": "In our tests on 74 crystals, none a known magnet or with a U, 83 quadrupole couplings lay typically 10% from the measured ones, but small ones can be far off, and in four salts with nearly degenerate d orbitals Fe's Mössbauer splittings were mostly 1.6 to 3 times too large."}, "notes": ["The gradients are for atoms at rest. Vzz is the tensor's principal value of largest size. A coupling is the size of eQVzz/h, for the isotope's tabulated quadrupole moment Q (Stone, IAEA, INDC(NDS)-0833, 2021). A site's number counts its element's sites in the structure's order.", "Spin–orbit coupling is left out, which can move the gradients at and beside Lu and Po. In our tests it moved some heavy elements' by next to nothing, and Bi's in Bi₂Se₃ by over half.", "We haven't compared a gradient at Po with measurement, so the known error doesn't cover it.", "The gradients are those of the magnetic state, whose order, uneven filling of the orbitals or slight distortion can give a site a gradient or an asymmetry that the structure's symmetry forbids. Where it makes a site's atoms differ, the largest is given. An NQR line leaves out the hyperfine field of that order, which would split it.", "The remaining notes are on the crystal's structure and ground state.", "Nearly all the compounds of Po from which the hull is built are copies of like elements' compounds, so a missing competing phase is likelier than usual.", "In our tests on ten oxides and oxychlorides of divalent Cu, the gap in r²SCAN with a U missed measured ones by 0.4 eV on average, and was from 1.0 too narrow to 0.4 too wide.", "r²SCAN+U can choose the wrong magnetic order, or give one to a crystal that really has none."], "caution": "Some of these results are doubtful; see the notes after them.", "values": {"sites": {"Lu": {"Vzz_1e21_V_per_m2": -15.5, "asymmetry": 0.92, "isotope": "175Lu", "quadrupole_coupling_size_MHz": 1306, "highest_NQR_line_MHz": 254}, "Cu": {"Vzz_1e21_V_per_m2": -14.5, "asymmetry": 0.09, "Vzz_axis": "at 88° to its shortest bond (to O)", "isotope": "63Cu", "quadrupole_coupling_size_MHz": 77.3, "highest_NQR_line_MHz": 38.7}, "Po": {"Vzz_1e21_V_per_m2": -78.2, "asymmetry": 0.25}, "S": {"Vzz_1e21_V_per_m2": -1.17, "asymmetry": 0.22, "isotope": "33S", "quadrupole_coupling_size_MHz": 1.97, "highest_NQR_line_MHz": 0.991}, "O1": {"Vzz_1e21_V_per_m2": 13.1, "asymmetry": 0.1, "isotope": "17O", "quadrupole_coupling_size_MHz": 8.11, "highest_NQR_line_MHz": 2.43}, "O2": {"Vzz_1e21_V_per_m2": 9.82, "asymmetry": 0.65, "isotope": "17O", "quadrupole_coupling_size_MHz": 6.08, "highest_NQR_line_MHz": 1.7}, "O3": {"Vzz_1e21_V_per_m2": 13.8, "asymmetry": 0.19, "isotope": "17O", "quadrupole_coupling_size_MHz": 8.53, "highest_NQR_line_MHz": 2.54}, "O4": {"Vzz_1e21_V_per_m2": 13.9, "asymmetry": 0.1, "isotope": "17O", "quadrupole_coupling_size_MHz": 8.6, "highest_NQR_line_MHz": 2.58}, "O5": {"Vzz_1e21_V_per_m2": 13.7, "asymmetry": 0.15, "isotope": "17O", "quadrupole_coupling_size_MHz": 8.49, "highest_NQR_line_MHz": 2.53}, "O6": {"Vzz_1e21_V_per_m2": 7.56, "asymmetry": 0.44, "isotope": "17O", "quadrupole_coupling_size_MHz": 4.68, "highest_NQR_line_MHz": 1.35}, "O7": {"Vzz_1e21_V_per_m2": 8.61, "asymmetry": 0.07, "isotope": "17O", "quadrupole_coupling_size_MHz": 5.33, "highest_NQR_line_MHz": 1.6}}}, "structure": {"cell": {"a": 5.384, "b": 8.09, "c": 8.148, "alpha": 115.6, "beta": 105.02, "gamma": 97.96}, "sites": [["Lu", "2i", 0.3326, 0.2703, 0.464], ["Cu", "1a", 0, 0, 0], ["Po", "2i", 0.3667, 0.7385, 0.8789], ["S", "2i", 0.093, 0.768, 0.2704], ["O", "2i", 0.0316, 0.2628, 0.928], ["O", "2i", 0.0404, 0.8022, 0.7701], ["O", "2i", 0.1105, 0.3306, 0.6827], ["O", "2i", 0.1948, 0.973, 0.4157], ["O", "2i", 0.3214, 0.6843, 0.2793], ["O", "2i", 0.3832, 0.059, 0.1394], ["O", "2i", 0.381, 0.5789, 0.6142]], "relaxed_in": "r²SCAN+U (U = 3 eV on Cu)", "starting_structure": "a guess, made by putting other elements into another crystal's structure, with its cell estimated from like compounds, by learned potentials and a fit to DFT's volumes"}, "ground_state": {"method": "r²SCAN+U", "program": "dft", "energy_above_hull_meV_per_atom": 0, "magnetic_order": "ferromagnetic", "kind_of_order_is_decided_in_this_method": false}, "notes_on_the_results": {"notes": ["By Löwdin's projections, Cu's d orbitals hold 9.28 electrons, and dxy + dx²−y² − (dxz + dyz)/2 − dz² is −0.65, with z along the axis of Vzz. These counts move charge from anions to cations, so they compare only between sites with like neighbours, and to about 0.03 electron. A positive imbalance makes Vzz more positive, but uneven p orbitals, which aren't counted, often outweigh it.", "Where the asymmetry is near 1, Vzz's sign and axis say little.", "The remaining notes are on the crystal's structure and ground state.", "The magnetic order is undecided, since the lowest states are too close to rank with confidence.", "The gap depends on the order: in r²SCAN+U and on the same k-points, another state, with opposed spins and no net moment, has a gap that is 0.16 eV wider.", "The electrons with a U may settle in several states, and this is the lowest that a search found in this cell."]}, "run_times": {"this_property": ["r²SCAN+U single point with electric field gradients (21 atoms, 160 k-points, spin-polarised): 1.7 min on 16 vCPUs (Intel Xeon).", "r²SCAN+U single point (21 atoms, 160 k-points, spin-polarised): 2.1 min on 16 vCPUs (Intel Xeon).", "Together these used 62 vCPU-minutes."]}}